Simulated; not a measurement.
{"material": "amorphous In₉₀Zn₁₀ oxide", "nominal_atomic_percent": {"In": 36.73, "O": 59.18, "Zn": 4.08}, "how_its_cells_were_made": "The learned potential PET-MAD-S 1.6 cooled 6 melts of about 98 atoms (starting temperature 3000 to 3600 K) at 71 to 600 K/ps, with its pressure corrected to DFT's, to 45% of their starting temperature, and then to 300 K in a few ps. VASP, in r²SCAN+rVV10 without spin, then relaxed each glass's atoms and volume at 0 K. Springs kept the hot anions from pairing. So fast a quench leaves more disorder than a real glass has, and the composition may really crystallise or unmix.", "cell": "Number 2 of 6. One cell's values scatter about the glass's.", "atoms_in_the_cell": {"In": 36, "O": 58, "Zn": 4}, "structure": {"method": "A learned potential's quench, last relaxed in r²SCAN+rVV10 by our DFT code.", "cubic_cell_side_angstrom": 11.092, "positions_angstrom": {"In": [[0.92, 10.06, 0.39], [10.92, 6.51, 2.06], [8.64, 3.91, 7.25], [0.63, 7.65, 4.96], [6.97, 10.04, 1.75], [3.47, 10.14, 5.37], [2.43, 6.18, 7.8], [5.79, 5.43, 9.21], [0.4, 7.56, 10.0], [7.43, 2.59, 2.01], [6.3, 10.89, 4.81], [6.41, 4.09, 4.47], [5.64, 8.11, 7.59], [3.12, 5.48, 4.04], [5.95, 1.94, 7.53], [9.33, 7.16, 7.88], [0.46, 9.56, 7.72], [1.67, 3.54, 2.32], [4.69, 3.66, 0.94], [9.23, 9.56, 4.76], [3.13, 2.77, 8.92], [8.92, 5.81, 4.02], [0.4, 4.5, 5.71], [9.01, 10.72, 9.51], [0.43, 4.52, 9.7], [1.01, 0.3, 3.54], [3.31, 10.63, 8.63], [4.9, 8.55, 0.0], [7.72, 2.91, 10.03], [3.33, 2.43, 5.63], [10.83, 2.15, 0.43], [0.22, 1.98, 7.97], [4.06, 0.52, 2.3], [8.98, 1.72, 4.96], [5.99, 7.83, 3.91], [2.84, 8.54, 2.71]], "O": [[10.13, 0.2, 4.03], [1.32, 4.23, 7.74], [4.52, 1.11, 9.17], [8.1, 11.09, 5.78], [7.0, 6.12, 4.64], [4.54, 9.95, 3.51], [4.45, 6.42, 7.86], [4.44, 3.9, 4.52], [0.05, 8.2, 0.81], [8.82, 6.07, 1.86], [7.28, 2.77, 5.99], [4.95, 9.33, 9.13], [2.55, 9.52, 7.06], [10.3, 2.78, 6.22], [2.13, 10.54, 1.95], [7.42, 1.09, 8.92], [5.11, 6.49, 10.91], [6.85, 3.81, 8.33], [1.89, 3.62, 4.48], [0.43, 1.93, 2.34], [1.57, 6.91, 3.12], [4.07, 7.27, 3.91], [8.96, 2.94, 0.63], [7.55, 10.34, 10.93], [4.9, 0.72, 6.06], [7.25, 6.96, 8.16], [4.16, 4.14, 10.08], [3.33, 2.26, 1.61], [2.98, 8.13, 0.7], [9.95, 7.75, 3.8], [4.3, 3.27, 7.26], [2.84, 0.87, 4.32], [0.25, 4.54, 0.83], [3.16, 4.97, 1.87], [10.37, 0.17, 7.95], [9.56, 5.57, 6.41], [10.01, 6.0, 9.72], [6.22, 2.2, 0.32], [6.5, 0.86, 2.91], [0.72, 7.4, 7.93], [1.64, 9.42, 4.39], [2.19, 1.37, 7.49], [9.74, 3.21, 8.96], [9.86, 8.82, 9.1], [6.21, 4.37, 2.24], [1.92, 6.04, 9.93], [1.63, 9.76, 9.59], [7.44, 9.38, 3.69], [6.25, 7.99, 1.73], [5.05, 10.52, 0.77], [1.17, 2.51, 9.96], [8.35, 3.35, 3.72], [5.52, 9.02, 5.77], [10.26, 8.61, 6.29], [1.87, 6.15, 5.74], [10.81, 5.09, 3.81], [7.29, 4.95, 10.72], [10.42, 0.19, 11.05]], "Zn": [[6.74, 6.11, 1.17], [9.14, 5.12, 0.22], [5.98, 0.44, 10.37], [3.17, 6.16, 0.3]]}}, "density": {"method": "The volume that VASP's r²SCAN+rVV10 gave after the learned potential's quench.", "known_error": "It was 4% from the measured density (root mean square) in 45 oxide glasses and dense films.", "g_per_cm3": 6.48}, "thermal_conductivity": {"method": "Calculated by the harmonic theory of Allen and Feldman, in r²SCAN+rVV10 without spin, by our plane-wave PAW DFT code. That relaxed the cell's atoms again at its volume, to 0.003 eV/Å, and found its force constants by perturbation theory, at 500 eV and Γ. They were interpolated to 4×4×4 wavevectors, with the long-ranged forces of the Born charges. A mode's diffusivity sums its couplings to the others by the heat flux, and we gave that sum's delta function a Gaussian's standard deviation of 0.96 meV, which is four spacings of the lower half of the modes. The modes have Bose–Einstein statistics, and the structure is frozen at every temperature. Anharmonicity, the long free paths of sound waves, any electrons' heat and a film's interfaces are left out.", "known_error": "It usually reads low, and it failed its check on films. For about 55 bulk oxide glasses at room temperature, it gave a median 0.8 of the measured value, and 0.65 to 1.1 for eight in ten. About a quarter of those were measured as diffusivities, which we multiplied by our own heat capacities. For 19 oxide and nitride films the median was 0.8 too, but that range was 0.5 to 1.6, and it predicted the changes between one laboratory's films no better than assuming none. In–Zn and In–Ga–Zn oxides read 0.45 to 0.75, and no oxide of Hf or Zr could be checked. Other temperatures are nearly unchecked, and the cold values can be much lower still, as Si₃N₄'s was at 100 K.", "cautions": ["Some of these results are doubtful; see the notes after them."], "at_300_k_w_per_m_k": 0.722, "along_x_y_and_z_at_300_k_w_per_m_k": [0.737, 0.719, 0.71], "by_temperature_w_per_m_k": {"100 K": 0.421, "150 K": 0.543, "200 K": 0.627, "250 K": 0.684, "300 K": 0.722, "400 K": 0.768, "500 K": 0.792, "600 K": 0.806}, "notes_on_the_results": {"cautions": ["In this cell, some interpolated modes away from Γ are imaginary, and are left out."]}}, "dielectric_response": {"method": "Perturbation theory in r²SCAN+rVV10 by our DFT code, on a shifted 2×2×2 mesh, with the ions' part from the harmonic modes at Γ. One soft mode can dominate that part in a cell.", "known_error": "These weren't themselves checked against measurements. In 356 oxide cells both constants were a median 2% above those of a method in VASP, whose static constant erred by about 25% against measured oxides. That one was 1.6 to 1.8 times too high for five of nine films with much La or Zr, and only 0.4 to 0.6 of the four highest measured constants, those of Nb₂O₅, SrTa₂O₆, LaLuO₃ and a bismuth borate.", "electronic_dielectric_constant": 4.43, "static_dielectric_constant": 14.1, "mean_born_charges_e": {"In": 3.18, "O": -2.13, "Zn": 2.2}}, "notes_on_the_results": {"remarks": ["1 of the 6 melts showed Bragg peaks at first, and ended amorphous only when cooled again, faster."]}, "run_times": ["r²SCAN+rVV10 relaxation, perturbation theory with a field and Allen–Feldman sums in our DFT code (98 atoms): 723 s on 16 vCPUs (AMD EPYC)."]}